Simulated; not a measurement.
{"formula": "Rh2Pt3", "space_group": "I4/mmm", "property": "orbital make-up of the electronic states", "method": {"name": "r²SCAN, with Löwdin's projections of the states", "program": "our DFT code", "known_error": "In our tests on 61 crystals, our DFT code and VASP agreed within 0.05 eV on a centre and 1 point on a share nine times in ten, but another choice of orbitals often changes a share by 10 to 60% of itself, and typically moves a centre by 0.1 eV, or by 0.3 for an early metal's d and 0.7 for a metal's p."}, "notes": ["Our DFT code projects the states on free atoms' orbitals, made orthogonal by Löwdin's method, and our own script averages over energy, so counts and shares are approximate.", "A shell's centre is the mean energy of the middle 80% of its filled states, over all its element's atoms, and its marks are the means around their 10% and 90% points. Its count includes its share of the bonds, so a formally empty shell has one too.", "Energies are from the Fermi level, and states are counted down to −12 eV. A shell may have gaps between its marks, so its centre is a mean and needn't be a level. Weight in a distant band can pull a mark far out, and the centre too.", "Densities of states are of both spins, and are converged to about 5%, except beside narrow peaks and in dips. Those at the Fermi level are averaged over about 0.1 eV, so beside a steep edge they take in its tail.", "The rest of the states lies in shells that aren't named, such as most elements' outer s, or in no orbital, as between the atoms. Most metals' empty p shells aren't projected on, so their neighbours' counts and shares take in part of that weight.", "These states are calculated without spin–orbit coupling, which would split Pt 5d.", "The remaining notes are on the crystal's structure and ground state.", "The magnetic orders were compared without spin–orbit coupling, which is strong on Rh, and can change which is lowest.", "r²SCAN can give a metal moments that are too large, or that the real one lacks, and can choose the wrong order."], "structure": {"cell": {"a": 2.744, "c": 19.56}, "sites": [["Rh", "4e", 0, 0, 0.4009], ["Pt", "2a", 0, 0, 0], ["Pt", "4e", 0, 0, 0.1976]], "relaxed_in": "r²SCAN", "starting_structure": "a calculated one from the Alexandria database"}, "values": {"filled_shells": {"Rh 4d": {"electrons_per_atom": 8.1, "centre_eV": -2.91, "lower_mark_eV": -5.8, "upper_mark_eV": -0.5}, "Pt 5d": {"electrons_per_atom": 8.9, "centre_eV": -3.69, "lower_mark_eV": -6.2, "upper_mark_eV": -0.9}}, "states_at_the_fermi_level_per_eV_per_atom": 1.28, "mean_states_per_eV_per_atom_in_ranges_from_the_fermi_level": {"−1.5 to 0 eV": 1.22, "−0.3 to 0 eV": 1.29, "0 to 0.3 eV": 1.45, "0 to 1.5 eV": 0.78}, "shares_at_the_fermi_level_percent": {"Pt 5d": 50, "Rh 4d": 46, "the rest": 4}, "states_at_the_fermi_level_per_eV_per_atom_of_its_element": {"Rh 4d": 1.49, "Pt 5d": 1.06}}, "ground_state": {"method": "r²SCAN", "program": "our DFT code", "energy_above_hull_meV_per_atom": 4, "magnetic_order": "antiferromagnetic"}, "notes_on_the_results": {"notes": ["Within 1.5 eV of the Fermi level the density of states, per eV and atom and averaged over about 0.1 eV, is highest (1.60) at +0.30 eV. Within 1.5 eV of the Fermi level it is lowest (0.25) at +1.35 eV."]}, "run_times": {"this_property": ["Our DFT code, r²SCAN single point with density of states (5 atoms, 13×13×13 k-mesh, 24×24×24 k-mesh for the density of states, spin-polarised): 71 s on 16 vCPUs (AMD EPYC)."]}}